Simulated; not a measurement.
{"material": "amorphous Si₅₉B₄₁ oxynitride with 52% N", "nominal_atomic_percent": {"B": 16.91, "N": 30.55, "O": 28.2, "Si": 24.33}, "how_its_cells_were_made": "The learned potential PET-MAD-S 1.6 cooled 6 melts of about 103 atoms (starting temperature 3800 to 4300 K) at 110 to 120 K/ps, with its pressure corrected to DFT's, to 45% of their starting temperature, and then to 300 K in a few ps. VASP, in r²SCAN+rVV10 without spin, then relaxed each glass's atoms and volume at 0 K. Springs kept the hot anions from pairing. So fast a quench leaves more disorder than a real glass has, and the composition may really crystallise or unmix.", "caution": "Some of these results are doubtful; see the notes after them.", "cell": "Number 5 of 6. One cell's values scatter about the glass's.", "atoms_in_the_cell": {"B": 18, "N": 32, "O": 29, "Si": 25}, "structure": {"method": "A learned potential's quench, last relaxed in r²SCAN+rVV10 by our DFT code.", "cubic_cell_side_angstrom": 11.21, "positions_angstrom": {"B": [[0.38, 2.21, 7.63], [7.48, 1.29, 10.1], [5.17, 4.24, 5.82], [2.8, 0.13, 10.59], [11.14, 2.71, 10.14], [1.0, 1.08, 0.82], [9.82, 7.67, 9.44], [3.78, 1.33, 5.07], [0.95, 5.62, 1.74], [1.63, 2.0, 9.87], [5.13, 6.52, 1.28], [4.86, 0.75, 7.2], [0.91, 8.0, 9.66], [3.17, 5.06, 1.98], [8.81, 3.14, 9.14], [0.63, 0.02, 6.53], [7.19, 1.23, 1.36], [3.96, 10.38, 8.86]], "N": [[8.31, 10.51, 4.84], [0.78, 2.68, 8.96], [10.93, 8.43, 9.42], [10.02, 1.45, 4.3], [3.98, 0.36, 6.14], [6.38, 8.57, 9.26], [1.52, 10.32, 5.82], [6.31, 5.7, 9.59], [0.88, 2.15, 11.12], [8.78, 6.92, 9.52], [8.26, 4.87, 0.22], [11.11, 5.38, 2.44], [7.86, 2.05, 8.94], [5.84, 9.91, 3.79], [7.69, 1.9, 0.29], [2.16, 5.85, 1.1], [5.25, 4.41, 7.09], [9.77, 2.97, 10.26], [10.57, 2.78, 6.92], [4.39, 1.35, 3.74], [4.5, 7.09, 0.1], [9.58, 3.13, 2.03], [2.19, 7.58, 9.81], [6.75, 0.54, 2.41], [3.3, 9.48, 7.96], [2.0, 0.05, 0.59], [4.35, 5.9, 2.3], [4.44, 6.88, 8.47], [3.69, 8.8, 5.31], [5.01, 4.26, 4.45], [6.27, 9.13, 6.33], [2.97, 3.8, 2.53]], "O": [[8.82, 7.43, 1.21], [10.8, 10.0, 3.95], [3.22, 6.17, 4.74], [10.47, 11.03, 6.36], [0.14, 0.92, 1.93], [5.61, 7.16, 4.4], [4.81, 0.14, 8.42], [2.68, 1.16, 9.71], [8.4, 5.42, 2.86], [2.45, 8.58, 1.13], [8.09, 2.49, 6.08], [1.1, 1.03, 7.27], [4.2, 10.58, 1.79], [2.18, 7.27, 6.96], [3.1, 2.53, 5.19], [6.86, 0.08, 10.08], [8.71, 9.61, 10.8], [6.81, 6.64, 7.19], [6.64, 9.15, 0.62], [8.49, 9.72, 2.37], [5.78, 1.73, 6.97], [8.44, 8.9, 7.34], [8.49, 4.38, 8.7], [1.27, 7.96, 4.51], [3.67, 10.33, 10.23], [7.74, 0.12, 7.29], [2.02, 10.16, 3.14], [9.8, 4.05, 4.57], [6.48, 6.55, 1.4]], "Si": [[2.8, 7.27, 0.24], [1.1, 9.57, 4.33], [2.65, 10.09, 1.67], [10.35, 1.84, 2.73], [5.44, 7.17, 9.87], [7.43, 10.39, 3.4], [7.09, 9.71, 10.33], [4.64, 5.91, 3.96], [3.81, 3.09, 3.75], [5.66, 5.72, 7.97], [5.1, 0.03, 2.95], [2.56, 7.48, 5.38], [9.93, 11.03, 4.84], [7.99, 6.05, 1.43], [3.14, 10.09, 6.33], [9.66, 2.76, 5.6], [6.98, 8.17, 7.63], [3.05, 7.78, 8.25], [8.0, 5.5, 9.78], [9.79, 4.61, 3.06], [5.36, 8.7, 4.96], [8.24, 8.91, 1.0], [7.73, 10.03, 6.37], [7.37, 1.69, 7.3], [8.87, 3.29, 0.46]]}}, "density": {"method": "The volume that VASP's r²SCAN+rVV10 gave after the learned potential's quench.", "known_error": "It was 4% from the measured density (root mean square) in 45 oxide glasses and dense films.", "caution": "Some of these results are doubtful; see the notes after them.", "g_per_cm3": 2.13, "notes_on_the_results": {"caution": ["In this cell, 7.1% of the volume lies over 2.2 Å from any atom, where another cell of this glass has 1%. Such holes can put the density, the conductivity and the dielectric constants far under a dense film's."]}}, "thermal_conductivity": {"method": "Calculated by the harmonic theory of Allen and Feldman, in r²SCAN+rVV10 without spin, by our plane-wave PAW DFT code. That relaxed the cell's atoms again at its volume, to 0.003 eV/Å, and found its force constants by perturbation theory, at 500 eV and Γ. They were interpolated to 4×4×4 wavevectors, with the long-ranged forces of the Born charges. A mode's diffusivity sums its couplings to the others by the heat flux, and we gave that sum's delta function a Gaussian's standard deviation of 1.8 meV, which is four spacings of the lower half of the modes. The modes have Bose–Einstein statistics, and the structure is frozen at every temperature. Anharmonicity, the long free paths of sound waves, any electrons' heat and a film's interfaces are left out.", "known_error": "It usually reads low, and it failed its check on films. For about 55 bulk oxide glasses at room temperature, it gave a median 0.8 of the measured value, and 0.65 to 1.1 for eight in ten. About a quarter of those were measured as diffusivities, which we multiplied by our own heat capacities. For 19 oxide and nitride films the median was 0.8 too, but that range was 0.5 to 1.6, and it predicted the changes between one laboratory's films no better than assuming none. In–Zn and In–Ga–Zn oxides read 0.45 to 0.75, and no oxide of Hf or Zr could be checked. Other temperatures are nearly unchecked, and the cold values can be much lower still, as Si₃N₄'s was at 100 K.", "at_300_k_w_per_m_k": 0.8, "along_x_y_and_z_at_300_k_w_per_m_k": [0.701, 0.735, 0.963], "by_temperature_w_per_m_k": {"100 K": 0.341, "150 K": 0.506, "200 K": 0.632, "250 K": 0.727, "300 K": 0.8, "400 K": 0.901, "500 K": 0.966, "600 K": 1.01}}, "dielectric_response": {"method": "Perturbation theory in r²SCAN+rVV10 by our DFT code, on a shifted 2×2×2 mesh, with the ions' part from the harmonic modes at Γ. One soft mode can dominate that part in a cell.", "known_error": "These weren't themselves checked against measurements. In 356 oxide cells both constants were a median 2% above those of a method in VASP, whose static constant erred by about 25% against measured oxides. That one was 1.6 to 1.8 times too high for five of nine films with much La or Zr, and only 0.4 to 0.6 of the four highest measured constants, those of Nb₂O₅, SrTa₂O₆, LaLuO₃ and a bismuth borate.", "electronic_dielectric_constant": 2.75, "static_dielectric_constant": 4.68, "mean_born_charges_e": {"B": 1.99, "N": -2.07, "O": -1.68, "Si": 3.17}}, "notes_on_the_results": {"caution": ["In this cell, as last relaxed in r²SCAN+rVV10 by our DFT code, boron has only two neighbours within 2 Å at 5 of 18 sites. The learned potential's fast quench often leaves such atoms, which a real glass needn't have. In r²SCAN+rVV10, cells with them typically have a harmonic mode at 1,800 to 2,100 cm⁻¹, which cells without them lack."]}, "run_times": ["r²SCAN+rVV10 relaxation, perturbation theory with a field and Allen–Feldman sums in our DFT code (104 atoms): 417 s on 16 vCPUs (AMD EPYC)."]}